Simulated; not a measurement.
{"formula": "Ag3In2Ga2", "space_group": "C2/m", "property": "Bader charges", "method": {"name": "r²SCAN, with Bader's analysis of the density", "program": "our DFT code", "known_error": "In our tests on over 100 crystals, our DFT code's and VASP's mean charges of an element differed by 0.01 e in the median, and by about 0.3 e at most, in perchlorates, where our DFT code's match a calculation with all the electrons."}, "notes": ["Sites are numbered by element in the order of the structure's list, and are given only where an element's atoms differ by 0.05 e or more.", "A Bader charge is not an oxidation state: in a salt it's usually smaller, and in an alloy it also counts how the atoms share the space.", "Our own script averages the atoms' charges, and gives any maximum of the density on a bond between two like atoms of a non-metal or metalloid to those atoms.", "Electrons between the atoms, as in an electride, count as an atom's unless the density has a maximum there."], "structure": {"cell": {"a": 12.663, "b": 4.678, "c": 5.214, "beta": 114.22}, "sites": [["Ag", "2a", 0, 0, 0], ["Ag", "4i", 0.2585, 0, 0.1599], ["In", "4i", 0.3761, 0, 0.7492], ["Ga", "4i", 0.1127, 0, 0.5996]], "relaxed_in": "r²SCAN", "starting_structure": "a calculated one from the Alexandria database"}, "values": {"mean_charges_e": {"Ag": -0.28, "In": 0.33, "Ga": 0.08}, "charges_of_unlike_sites_e": {"Ag1": -0.31, "Ag2": -0.26}, "mean_basin_volumes_Å3": {"Ag": 20.0, "In": 21.7, "Ga": 18.8}}, "ground_state": {"method": "r²SCAN", "program": "our DFT code", "energy_above_hull_meV_per_atom": 60, "magnetic_order": "none"}, "run_times": {"this_property": ["Our DFT code, r²SCAN single point with Bader charges (7 atoms, 768 k-points): 14 s on 16 vCPUs (AMD EPYC)."]}}